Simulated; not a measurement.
{"formula": "La2Ag", "space_group": "I4/mmm", "property": "optical response and colour of a metal", "method": {"name": "r²SCAN", "program": "dft", "known_error": "In our tests on 21 metals, its reflectance near 633 nm missed the measured one by 4 percentage points in the median, but by 19 to 28 in copper, TiN and AuAl₂, and in an earlier test by 38 in VN."}, "notes": ["The spectrum is that of independent particles, without local fields or spin–orbit coupling. The free electrons' damping isn't calculated, but taken as 0.1 eV. The transitions between bands are smeared by 0.1 eV, and their lifetimes, which would smooth peaks and dips, are left out.", "A reflectance is a flat surface's at normal incidence, and the colour is that of its mirror reflection in daylight. They and ε are means over polarisations. The film is free-standing and has that mean ε, and the sunlight is AM1.5G. The sphere is far smaller than the wavelength, and a value for a range is a mean over photon energy.", "r²SCAN puts the filled d bands of Ag too high, so any transitions from them begin too low, in a true metal by some tenths of an eV. These are the figures of the magnetic order that is given, and can change much with that order. The plasma energy and colour can be far off if the moments are false. r²SCAN misplaces the f levels of La, so the transitions from or to them are unreliable.", "The lowest plasmon is taken as the first energy at which ε₁ rises through zero with an ε₂ under 2, or under 5 if that zero is sharp. The strongest peak of energy loss can lie far higher. Over 8 eV ε₁ often grazes zero, so the plasmon can be many eV wide, and another zero could have counted. Its energy hasn't been tested against measurement.", "The remaining notes are on the crystal's structure and ground state.", "r²SCAN can give a metal moments that are too large, or that the real one lacks, and can choose the wrong order."], "values": {"unscreened_plasma_energy_of_free_electrons_eV": 3.87, "least_unscreened_plasma_energy_over_polarisations_eV": 3.19, "polarisation_of_plasmon_and_onset": "across c", "lowest_plasmon_eV": 10.72, "interband_onset_eV": null, "reflectance_percent": {"450 nm": 56, "550 nm": 60, "633 nm": 64, "650 nm": 63}, "permittivity_at_633_nm": {"ε1": -9.3, "ε2": 20}, "interband_ε2": {"0.5 eV": 33, "0.75 eV": 41, "1 eV": 32, "1.25 eV": 33, "1.5 eV": 29, "2 eV": 19, "3 eV": 8.3, "5 eV": 4.1}, "plasmonic_quality_−ε1/ε2_at_633_nm": 0.46, "colour_CIELAB": {"L*": 82, "a*": 1, "b*": 5, "C*": 5}, "sunlight_absorbed_by_an_opaque_piece_percent": 39, "daylight_through_a_10_nm_film_percent": 28, "width_of_hyperbolic_range_eV": 0.0, "absorption_of_a_small_sphere_in_water_um2_per_um3": {"400 to 700 nm": 22, "700 to 1350 nm": 4.9}, "mean_interband_ε2_from_800_to_2500_nm": 34}, "structure": {"cell": {"a": 3.832, "c": 12.891}, "sites": [["La", "4e", 0, 0, 0.3548], ["Ag", "2a", 0, 0, 0]], "relaxed_in": "r²SCAN", "starting_structure": "a calculated one from the Alexandria database"}, "ground_state": {"method": "r²SCAN", "program": "dft", "energy_above_hull_meV_per_atom": 0, "magnetic_order": "ferromagnetic"}, "notes_on_the_results": {"notes": ["The free electrons' plasma energy is 3.87 eV (4.2 across c and 3.2 along c). The plasmon is given for light polarised across c, where the crystal conducts best. With the transitions between bands, the lowest plasmon lies at 10.72 eV, where that polarisation's ε₁ rises through zero and ε₂, with the free electrons' part, is 0.66.", "Up to 8 eV, the mean ε₂ of the transitions between bands has local peaks of 41 at 0.8 eV and 4.1 at 6.8 eV. For light polarised across c, the ε₂ of the transitions between bands is already over 1 at 0.3 eV, the lowest energy that is looked at, so no onset is given. A clear window, in which it stays under 1 just above the plasmon, is looked for only where the plasmon lies under 5 eV.", "At 633 nm, depending on the polarisation, it reflects 61% across c and 69% along c, a contrast of 8 points.", "The absorption of a small sphere of it in water has no strong, clear peak between 0.5 and 5 eV, but rises to 96 μm² per μm³ by 5 eV. The sphere's plasmon needs ε₁ near −3.5 and a small ε₂.", "From 0.45 eV to 1.36 eV, ε₁ is negative for one polarisation and positive for another. But to count as hyperbolic it has to be larger in size than ε₂ in both, and no such range is 0.05 eV wide. Within that stretch it comes nearest at 0.57 eV, where ε is −17 + 45i across c and 15 + 40i along c."]}, "run_times": {"this_property": ["r²SCAN single point with independent-particle optics (3 atoms, 2,304 k-points, 1,152-point k-mesh for the optics, 73 bands, k·p interpolation between the k-points, spin-polarised): 1.7 min on 4 vCPUs (AMD EPYC)."]}}